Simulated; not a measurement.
{"formula": "NaCO2Cl", "space_group": "C2/m", "property": "effective masses", "method": {"name": "r²SCAN without spin–orbit coupling or phonons, as the bare bands' conductivity masses, averaged over each edge's carriers at 300 K", "program": "The DFT code and BoltzTraP2 26.3.1", "known_error": "In our tests against HSE06 with spin–orbit coupling, r²SCAN's mean masses were 8% off for the electrons of 12 semiconductors and 13% off for the holes of nine, which were mostly too light."}, "notes": ["A carrier's mass is the harmonic mean over directions.", "The distance to the next band is the least at one k-point, among the states within 0.1 eV of the edge.", "Values are capped at 50 mₑ. A heavier mass is only rough, and the interpolation's noise can make it far too light.", "Coordinates of k are in the reciprocal axes of the conventional cell.", "The remaining notes are on the crystal's structure and ground state.", "The gap in r²SCAN is typically 20 to 30% too narrow, by our tests."], "structure": {"cell": {"a": 5.437, "b": 5.514, "c": 6.716, "beta": 113.91}, "sites": [["Na", "2a", 0, 0, 0], ["C", "2c", 0, 0, 0.5], ["O", "4i", 0.1358, 0, 0.4041], ["Cl", "2b", 0, 0.5, 0]], "relaxed_in": "r²SCAN", "starting_structure": "a calculated one from the Alexandria database"}, "values": {"electron_mass_mₑ": 0.59, "electron_masses_by_direction_mₑ": {"at 7° from the normal to the ab plane": 0.5, "at 7° from a": 0.6, "along b": 0.7}, "electron_density_of_states_mass_mₑ": 0.59, "effective_density_of_conduction_states_at_300_K_per_cm3": 1.1e+19, "conduction_bottom_at": "Γ", "distance_to_the_next_conduction_band_eV": 0.71, "hole_mass_mₑ": 2.4, "hole_masses_by_direction_mₑ": {"along b": 1.6, "along a": 1.6, "normal to the ab plane": "over 50"}, "hole_density_of_states_mass_mₑ": 18, "effective_density_of_valence_states_at_300_K_per_cm3": 1.8e+21, "valence_top_at": "zone-boundary point k = (0.5, 0.5, 0)", "distance_to_the_next_valence_band_eV": 0.0}, "ground_state": {"method": "r²SCAN", "program": "dft", "energy_above_hull_meV_per_atom": 39, "magnetic_order": "none"}, "notes_on_the_results": {"notes": ["Holes, whose edge lies at the zone-boundary point k = (0.5, 0.5, 0): 1.62 mₑ along b, 1.63 along a and 160 normal to the ab plane, with a harmonic mean of 2.42. Their density-of-states mass, with all bands and valleys, is 17.6 mₑ. At the edge's own wavevector, the next band lies 0.31 eV lower. Among the states within 0.1 eV of the edge, that vertical distance falls to zero."]}, "run_times": {"this_property": ["r²SCAN single point with band energies, 5 runs (5 atoms, 96 k-points): from 9 s (bands at 255 k-points) to 13 s (bands at 320 k-points) on 4 vCPUs (Intel Xeon), summing to 54 s.", "BoltzTraP2, band interpolation and Boltzmann transport (5 atoms, 4 bands, 678 irreducible k-points): 14 s on 4 vCPUs (AMD EPYC).", "Together these used 4.5 vCPU-minutes."]}}